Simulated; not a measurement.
{"formula": "Li(NH3)BH4", "space_group": "Pnma", "property": "band gap", "method": {"name": "HSE06, without phonons or spin–orbit coupling, but for the values that name the coupling", "program": "dft"}, "values": {"band_gap_eV": 7.38, "gap_type": "direct", "valence_top_at": "Γ", "conduction_bottom_at": "Γ", "least_direct_gap_eV": 7.38, "band_gap_with_spin_orbit_eV": 7.38}, "structure": {"cell": {"a": 5.673, "b": 4.392, "c": 14.001}, "sites": [["Li", "4c", 0.1235, 0.25, 0.0737], ["B", "4c", 0.0785, 0.25, 0.8998], ["N", "4c", 0.4235, 0.25, 0.15], ["H", "4c", 0.2629, 0.25, 0.9454], ["H", "4c", 0.3876, 0.25, 0.2212], ["H", "4c", 0.408, 0.25, 0.5459], ["H", "8d", 0.0291, 0.0666, 0.3616], ["H", "8d", 0.0714, 0.0261, 0.8487]], "relaxed_in": "r²SCAN+rVV10", "starting_structure": "a calculated one from the Materials Project"}, "ground_state": {"method": "r²SCAN+rVV10", "program": "dft", "energy_above_hull_meV_per_atom": 0, "band_gap_eV": 6.28, "magnetic_order": "none"}, "notes_on_the_results": {"notes": ["Spin–orbit coupling doesn't change the gap in r²SCAN on this structure, and so is taken not to change HSE06's."], "on_the_method": {"known_error": "In our tests on 19 crystals other than halides to which it gave over 6 eV, HSE06 missed the measured gap, mostly an edge of absorption, by 0.65 eV on average, and was usually too narrow."}}, "run_times": {"this_property": ["HSE06 single point with band energies, 2 runs (40 atoms, 18 k-points): 10 s (bands at 6 k-points) and 19 s (bands at 1 k-point) on 16 vCPUs.", "r²SCAN single point (40 atoms, 24 k-points): 7 s on 4 vCPUs (Intel Xeon 6975P-C).", "r²SCAN single point (40 atoms, 112 k-points): 5 s on 16 vCPUs (AMD EPYC).", "r²SCAN single point with band energies, 2 runs (40 atoms, 24 k-points): 13 s (bands at 6 k-points) and 17 s (bands at 78 k-points) on 4 vCPUs (Intel Xeon).", "r²SCAN+SOC single point with band energies (40 atoms, 24 k-points, with a search for the band edges over many further k-points): 10 s on 16 vCPUs (AMD EPYC).", "Together these used 14 vCPU-minutes.", "Of these, the runs added for a study of the band edges with spin–orbit coupling (methods run: r²SCAN, r²SCAN+SOC) used 6.5 vCPU-minutes.", "A calculation may also rest on runs that weren't added for it."]}}